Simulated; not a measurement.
{"formula": "FeNi3", "space_group": "Pm-3m", "property": "relaxed structure and ground state", "method": {"name": "vdW-DF-cx", "program": "VASP 6.6.1", "in_general": "The crystal is relaxed with density functional theory in VASP, a plane-wave PAW code, using vdW-DF-cx, a nonlocal van der Waals functional, with spin. DFT starts from a learned potential's guess (PET-MAD or PET-OMat) where that lies near the starting structure, and from the starting structure too where the guess goes far. A few collinear magnetic orders are tried wherever a moment survives, and the relaxation keeps the starting symmetry unless such an order lowers it. All this is at 0 K, for perfectly ordered crystals, without zero-point energy, spin–orbit coupling or a Hubbard U. VASP gives the energies, forces and stresses, and our own optimiser moves the atoms and the cell, with the stress corrected for the finite cutoff.", "caveats": ["This functional's exchange is a GGA's, which makes a magnetic insulator's gap far too narrow, or closes it. In our test rev-vdW-DF2 gave NiCl₂ 1.0 eV, where HSE06 gave 4.2."]}, "notes": ["This functional's exchange is a GGA's, which makes a magnetic insulator's gap far too narrow, or closes it. In our test rev-vdW-DF2 gave NiCl₂ 1.0 eV, where HSE06 gave 4.2."], "values": {"volume_Å3_per_atom": 10.7, "density_g_per_cm3": 9.0, "formation_energy_eV_per_atom": -0.087, "band_gap_eV": 0.0, "magnetic_order": "ferromagnetic", "net_spin_moment_μB_per_formula_unit": 4.74, "largest_atomic_spin_moment_μB": 2.86}, "structure": {"cell": {"a": 3.498}, "sites": [["Fe", "1a", 0, 0, 0], ["Ni", "3c", 0, 0.5, 0.5]], "relaxed_in": "vdW-DF-cx", "starting_structure": "a measured one from the Crystallography Open Database", "before_relaxation": {"space_group": "Pm-3m", "cell": {"a": 3.545}, "sites": [["Fe", "1a", 0, 0, 0], ["Ni", "3c", 0, 0.5, 0.5]]}}, "measured": ["Measured at an unlisted temperature: a = 3.545 Å (Ahmed and Bevan, Mineralogical Magazine, 1981; COD 9013941). The relaxed volume is 3.9% smaller."], "notes_on_the_results": {"notes": ["Relaxed FeNi₃: space group Pm-3m, 4 atoms in the primitive cell, 10.70 Å³ per atom, 9.00 g/cm³", "Neighbours: Fe has 12 Ni at 2.47 Å [cuboctahedron]. Ni has 4 Fe at 2.47 Å and 8 Ni at 2.47 Å [cuboctahedron]. The shortest Fe–Fe distance is 3.50 Å.", "Formation energy: −0.087 eV per atom, from ferromagnetic bcc Fe (space group Im-3m) and ferromagnetic fcc Ni (space group Fm-3m).", "Magnetism: ferromagnetic, with a net moment of 4.74 μB per formula unit (μ₀M = 1.292 T). The moments within atomic spheres, whose radii are about 0.4 of each atom's shortest bond and so grow with it, are Fe 2.86, Ni 0.67 μB.", "This is the lowest state found from seven collinear starts. On the structure relaxed from parallel spins, rougher runs with fewer k-points give the states these energies in meV per Fe or Ni atom, by the share of Fe–Fe pairs that are opposed: parallel, 0; 1/6 at 3.50 Å, +34; 1/3 at 3.50 Å, +59; 2/3 at 3.50 Å, +64; all at 3.50 Å, +95. With each relaxed and with the full k-points, the best other state of short period lies 58 meV per Fe or Ni atom higher. An order that turns over less often, as with two layers up and two down, or unevenly, as with one spin in four, lies closer to parallel spins, at +34 meV per Fe or Ni atom in the rougher runs, but isn't counted as the best other state. The list leaves out the state without moments, which lies at +251.", "Band gap (vdW-DF-cx): none, so it is a metal. The density of states at the Fermi level, averaged over about 0.1 eV, is 0.76 per eV per atom. Its spin polarisation is 60%, in favour of the minority spin."]}, "run_times": {"this_calculation": ["VASP, vdW-DF-cx single point, 11 runs: from 19 s (4 atoms, 9×9×9 k-mesh, light settings) to 5.6 min (8 atoms, 512 k-points, spin-polarised) on 16 vCPUs, summing to 15 min.", "VASP, vdW-DF-cx single point (16 atoms, 256 k-points, spin-polarised, light settings): 6.4 min on 32 vCPUs (AMD EPYC).", "The learned potential PET-OMat, finite-difference Hessian to precondition DFT's relaxation, 3 runs: from 5 s (4 atoms) to 12 s (8 atoms) on 4 vCPUs (AMD EPYC), summing to 22 s.", "VASP, vdW-DF-cx relaxation, 3 runs (spin-polarised, 3 steps): from 1.9 min (4 atoms, 500 k-points) to 8.9 min (8 atoms, 512 k-points) on 16 vCPUs, summing to 14 min.", "VASP, vdW-DF-cx single point with band energies (4 atoms, 2,916 k-points, bands at 118 k-points, spin-polarised): 1.7 min on 16 vCPUs (AMD EPYC).", "Together these used 12 vCPU-hours."]}}